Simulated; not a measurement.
{"formula": "C18H20N2S2", "space_group": "P-1", "property": "spin–orbit splittings at the band edges", "method": {"name": "r²SCAN with spin–orbit coupling", "program": "dft", "known_error": "In our tests on 11 semiconductors with no atom heavier than tellurium, r²SCAN's split-off energies were typically 5% under the measured ones (in Carrier and Wei, arXiv:cond-mat/0403409), while its gaps are usually too narrow, and its spin splittings have had only one test against measurement (Sakano et al., arXiv:1205.3005)."}, "notes": ["The bands, and so the gap, were made self-consistent with spin–orbit coupling, with no atom moved.", "The crystal has an inversion, which with time reversal keeps every level twofold, so no band's spins are split.", "Coordinates of k are in the reciprocal axes of the conventional cell.", "The remaining notes are on the crystal's structure and ground state.", "In a crystal of molecules, the gap in r²SCAN+rVV10 was typically 35 to 45% narrower than by G₀W₀ in our tests."], "values": {"r²SCAN_gap_without_the_coupling_eV": 2.76, "r²SCAN_gap_with_the_coupling_eV": 2.76, "valence_top_at": "zone-boundary point k = (0.5, 0, 0)", "conduction_bottom_at": "zone-boundary point k = (0, 0.5, 0.5)", "valence_spin_splitting_meV": 0, "valence_spin_splitting_coefficient_α_eV_Å": 0, "conduction_spin_splitting_meV": 0, "conduction_spin_splitting_coefficient_α_eV_Å": 0}, "structure": {"cell": {"a": 4.736, "b": 6.931, "c": 12.212, "alpha": 86.86, "beta": 85.13, "gamma": 75.97}, "sites": [["C", "2i", 0.0466, 0.4419, 0.0532], ["C", "2i", 0.2053, 0.2713, 0.5162], ["C", "2i", 0.2347, 0.7207, 0.8263], ["C", "2i", 0.2525, 0.0047, 0.331], ["C", "2i", 0.2578, 0.8559, 0.2589], ["C", "2i", 0.4023, 0.02, 0.8653], ["C", "2i", 0.406, 0.8672, 0.7945], ["C", "2i", 0.4211, 0.1433, 0.3061], ["C", "2i", 0.431, 0.8426, 0.1605], ["H", "2i", 0.0223, 0.5459, 0.1204], ["H", "2i", -0.0218, 0.2908, 0.4981], ["H", "2i", 0.1148, 0.0131, 0.4067], ["H", "2i", 0.1243, 0.7504, 0.2796], ["H", "2i", 0.2186, 0.3764, 0.5777], ["H", "2i", 0.2139, 0.6192, 0.7627], ["H", "2i", 0.2786, 0.3671, 0.0415], ["H", "2i", 0.2627, 0.0282, 0.9409], ["H", "2i", 0.294, 0.1211, 0.5485], ["H", "2i", 0.4299, 0.7285, 0.1035], ["N", "2i", 0.117, 0.7076, 0.9231], ["S", "2i", 0.4247, 0.3309, 0.3977]], "relaxed_in": "r²SCAN+rVV10", "starting_structure": "a measured one from the Crystallography Open Database"}, "ground_state": {"method": "r²SCAN+rVV10", "program": "dft", "energy_above_hull_meV_per_atom": 183, "magnetic_order": "none"}, "notes_on_the_results": {"notes": ["Without the coupling, neither edge is a threefold level that lies clear of the other bands, so no split-off energy is given.", "The remaining notes are on the crystal's structure and ground state.", "Its volume ends 8% smaller than in the measured structure from which it began. The calculation leaves out thermal and zero-point expansion."]}, "run_times": {"this_property": ["r²SCAN single point, 2 runs (42 atoms): 5 s (30 k-points) and 10 s (120 k-points) on 16 vCPUs (AMD EPYC).", "r²SCAN single point with band energies, 3 runs (42 atoms, 30 k-points): from 6 s (bands at 30 k-points) to 10 s (bands at 132 k-points) on 16 vCPUs (AMD EPYC), summing to 22 s.", "r²SCAN+SOC single point with band energies (42 atoms, 30 k-points, with a search for the band edges over many further k-points): 12 s on 16 vCPUs (AMD EPYC).", "Together these used 13 vCPU-minutes."]}}